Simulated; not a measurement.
{"formula": "GaSb", "space_group": "F-43m", "property": "the electronic and static permittivities, Born charges and optical vibrations at Γ", "method": {"name": "a repeat of the dielectric response, starting from the crystal as relaxed in r²SCAN+rVV10", "program": "VASP 6.6.1", "the_first_calculation_was_run_in": "r²SCAN+rVV10", "as_run": ["The electronic permittivity wasn't repeated. In r²SCAN+rVV10 the least direct gap is only 0.51 eV, and under 1 eV VASP's response needs more k-points than we give it time for. The ions' part of the permittivity wasn't repeated."], "the_first_calculation_in_general": "Perturbation theory gives the electronic permittivity and, except in most magnets, the Born charges. Where it can't take the ground state's functional, another stands in. Harmonic vibrations give the ions' part. Against measurements, r²SCAN's electronic permittivity was typically 5% off (HSE06's 2%), at worst 31% high or 66% low, and the top frequency 3%. Across 120 crystals, r²SCAN's static permittivity was typically 4% off below 20, and 21% above. Our DFT code gives the electrons' response and force constants. A repeat uses VASP. Our own scripts take slopes where runs give only forces or Berry phases, impose symmetry and sum rules, find the modes, and apply Gonze and Lee's formulas."}, "notes": ["VASP calculated the vibrations at Γ from displacements in r²SCAN+rVV10, for the crystal as our DFT code relaxed it."], "caution": "Some of these results are doubtful; see the notes after them.", "values": {"lowest_optical_vibration_at_Γ_in_cm⁻¹": 227, "highest_vibration_at_Γ_without_the_longitudinal_shift_in_cm⁻¹": 227}, "structure": {"cell": {"a": 6.104}, "sites": [["Ga", "4a", 0, 0, 0], ["Sb", "4c", 0.25, 0.25, 0.25]], "relaxed_in": "r²SCAN+rVV10", "starting_structure": "a calculated one from the Materials Project"}, "notes_on_the_results": {"notes": ["The electronic permittivity wasn't repeated. In r²SCAN+rVV10 the least direct gap is only 0.51 eV, and under 1 eV VASP's response needs more k-points than we give it time for. The ions' part of the permittivity wasn't repeated.", "The Born charges weren't repeated either, so only the lowest and highest transverse frequencies count as repeated.", "Optical vibrations at Γ in cm⁻¹: 227 (×3). Its kinetic energy is 64% Ga and 36% Sb. In a polar crystal these are the transverse frequencies."]}, "run_times": {"this_calculation": ["VASP, r²SCAN+rVV10 forces in one displaced cell for Γ phonons, 2 runs (2 atoms, 9×9×9 k-mesh): 58 to 77 s each on 16 vCPUs (AMD EPYC)."]}}